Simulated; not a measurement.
{"formula": "Sr2Rh4GeSb3", "space_group": "P-4m2", "property": "orbital make-up of the electronic states", "method": {"name": "r²SCAN, with Löwdin's projections of the states", "program": "our DFT code", "known_error": "In our tests on 61 crystals, our DFT code and VASP agreed within 0.05 eV on a centre and 1 point on a share nine times in ten, but another choice of orbitals often changes a share by 10 to 60% of itself, and typically moves a centre by 0.1 eV, or by 0.3 for an early metal's d and 0.7 for a metal's p."}, "notes": ["Our DFT code projects the states on free atoms' orbitals, made orthogonal by Löwdin's method, and our own script averages over energy, so counts and shares are approximate.", "A shell's centre is the mean energy of the middle 80% of its filled states, over all its element's atoms, and its marks are the means around their 10% and 90% points. Its count includes its share of the bonds, so a formally empty shell has one too.", "Energies are from the Fermi level, and states are counted down to −12 eV, or −17 for Ge 4s, Ge 4p, Sb 5s and Sb 5p. A shell may have gaps between its marks, so its centre is a mean and needn't be a level. Weight in a distant band can pull a mark far out, and the centre too.", "Densities of states are of both spins, and are converged to about 5%, except beside narrow peaks and in dips. Those at the Fermi level are averaged over about 0.1 eV, so beside a steep edge they take in its tail.", "The rest of the states lies in shells that aren't named, such as most elements' outer s, or in no orbital, as between the atoms. Most metals' empty p shells aren't projected on, so their neighbours' counts and shares take in part of that weight.", "The empty d shell of Sr is projected on for the shares, and not for the counts.", "The d shell of Sr is wide enough to take in part of the neighbours' states, so its weight at the Fermi level can be too high.", "These states are calculated without spin–orbit coupling, which would split Sb 5p."], "caution": "The crystal's structure or ground state is in some doubt; see the notes after the results.", "values": {"filled_shells": {"Rh 4d": {"electrons_per_atom": 8.6, "centre_eV": -2.58, "lower_mark_eV": -4.5, "upper_mark_eV": -1.1}, "Ge 4s": {"electrons_per_atom": 1.5, "centre_eV": -8.72, "lower_mark_eV": -10.6, "upper_mark_eV": -3.9}, "Ge 4p": {"electrons_per_atom": 2.9, "centre_eV": -3.15, "lower_mark_eV": -6.4, "upper_mark_eV": -0.5}, "Sb 5s": {"electrons_per_atom": 1.6, "centre_eV": -10.16, "lower_mark_eV": -11.0, "upper_mark_eV": -5.7}, "Sb 5p": {"electrons_per_atom": 3.5, "centre_eV": -3.71, "lower_mark_eV": -5.2, "upper_mark_eV": -0.7}}, "states_at_the_fermi_level_per_eV_per_atom": 0.61, "mean_states_per_eV_per_atom_in_ranges_from_the_fermi_level": {"−1.5 to 0 eV": 0.59, "−0.3 to 0 eV": 0.64, "0 to 0.3 eV": 0.57, "0 to 1.5 eV": 0.45}, "shares_at_the_fermi_level_percent": {"Rh 4d": 47, "Sb 5p": 22, "Sr 4d": 15, "Ge 4p": 7, "Sb 5s": 2, "Ge 4s": 1, "the rest": 6}, "states_at_the_fermi_level_per_eV_per_atom_of_its_element": {"Sr 4d": 0.47, "Rh 4d": 0.72, "Ge 4s": 0.036, "Ge 4p": 0.45, "Sb 5s": 0.033, "Sb 5p": 0.44}}, "structure": {"cell": {"a": 4.472, "c": 10.627}, "sites": [["Sr", "2g", 0, 0.5, 0.2568], ["Rh", "1a", 0, 0, 0], ["Rh", "1b", 0.5, 0.5, 0], ["Rh", "2g", 0, 0.5, 0.6194], ["Ge", "1c", 0.5, 0.5, 0.5], ["Sb", "1d", 0, 0, 0.5], ["Sb", "2g", 0, 0.5, 0.8674]], "relaxed_in": "r²SCAN", "starting_structure": "a calculated one from the Alexandria database"}, "ground_state": {"method": "r²SCAN", "program": "our DFT code", "energy_above_hull_meV_per_atom": 34, "magnetic_order": "ferromagnetic", "kind_of_order_is_decided_in_this_method": false}, "notes_on_the_results": {"notes": ["Within 1.5 eV of the Fermi level the density of states, per eV and atom and averaged over about 0.1 eV, is highest (0.68) at the lower end of that range. Within 1.5 eV of the Fermi level it is lowest (0.26) at +1.30 eV.", "The remaining notes are on the crystal's structure and ground state.", "The magnetic order is undecided, since the lowest states are too close to rank with confidence. DFT often gives a metal weak moments that the real one lacks, so this one's may not be real."]}, "run_times": {"this_property": ["Our DFT code, r²SCAN single point with density of states, 2 runs (10 atoms, 256 k-points, 1,575-point k-mesh for the density of states, spin-polarised): 89 to 90 s each on 16 vCPUs (AMD EPYC).", "Of these, the runs added for the analysis of the shells (methods run: r²SCAN) used 24 vCPU-minutes.", "Of these, the runs added for the analysis of the Fermi level (methods run: r²SCAN) used 24 vCPU-minutes.", "A calculation may also rest on runs that weren't added for it."]}}